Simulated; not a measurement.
{"formula": "Al(OH)3", "space_group": "P2_1/c", "property": "electric field gradients and quadrupole couplings", "method": {"name": "r²SCAN+rVV10", "program": "dft", "known_error": "In our tests on 74 crystals, 83 quadrupole couplings of various elements lay typically 10% from the measured ones, and within 25% four times in five, though small ones can be far off."}, "notes": ["The gradients are for atoms at rest. Vzz is the tensor's principal value of largest size. A coupling is the size of eQVzz/h, for the isotope's tabulated quadrupole moment Q (Stone, IAEA, INDC(NDS)-0833, 2021). A site's number counts its element's sites in the structure's order.", "Our tests had no ²H. Where water or a CH₃, NH₃ or NH₄ group turns, a measured coupling is an average, and can be far smaller.", "The remaining notes are on the crystal's structure and ground state.", "The gap in r²SCAN+rVV10 is typically 20 to 30% too narrow, by our tests."], "structure": {"cell": {"a": 4.814, "b": 8.611, "c": 5.038, "beta": 107.03}, "sites": [["Al", "4e", 0.027, 0.1659, 0.0431], ["O", "4e", 0.1781, 0.669, 0.188], ["O", "4e", 0.2297, 0.5177, 0.6941], ["O", "4e", 0.2593, 0.1971, 0.8094], ["H", "4e", 0.2245, 0.5399, 0.8821], ["H", "4e", 0.3853, 0.1162, 0.7764], ["H", "4e", 0.3868, 0.6805, 0.2539]], "relaxed_in": "r²SCAN+rVV10", "starting_structure": "a calculated one from the Materials Project"}, "values": {"sites": {"Al": {"Vzz_1e21_V_per_m2": -0.41, "asymmetry": 0.78, "Vzz_axis": "towards a neighbouring O", "isotope": "27Al", "quadrupole_coupling_size_MHz": 1.44, "highest_NQR_line_MHz": 0.394}, "O1": {"Vzz_1e21_V_per_m2": 11.3, "asymmetry": 0.44, "isotope": "17O", "quadrupole_coupling_size_MHz": 7.0, "highest_NQR_line_MHz": 2.03}, "O2": {"Vzz_1e21_V_per_m2": 11.0, "asymmetry": 0.29, "isotope": "17O", "quadrupole_coupling_size_MHz": 6.79, "highest_NQR_line_MHz": 2.0}, "O3": {"Vzz_1e21_V_per_m2": 12.0, "asymmetry": 0.47, "isotope": "17O", "quadrupole_coupling_size_MHz": 7.41, "highest_NQR_line_MHz": 2.14}, "H1": {"Vzz_1e21_V_per_m2": 3.8, "asymmetry": 0.04, "isotope": "2H", "quadrupole_coupling_size_MHz": 0.263, "highest_NQR_line_MHz": 0.199}, "H2": {"Vzz_1e21_V_per_m2": 3.93, "asymmetry": 0.05, "isotope": "2H", "quadrupole_coupling_size_MHz": 0.272, "highest_NQR_line_MHz": 0.207}, "H3": {"Vzz_1e21_V_per_m2": 4.14, "asymmetry": 0.03, "isotope": "2H", "quadrupole_coupling_size_MHz": 0.286, "highest_NQR_line_MHz": 0.216}}}, "ground_state": {"method": "r²SCAN+rVV10", "program": "dft", "energy_above_hull_meV_per_atom": 15, "magnetic_order": "none"}, "notes_on_the_results": {"notes": ["By Löwdin's projections, Al's p orbital along the axis of Vzz holds 0.40 electrons, and the two across it 0.41 each on average. These counts move charge from anions to cations, so they compare only between sites with like neighbours, and to about 0.03 electron. In our tests an imbalance of under 0.2 electron followed the gradient poorly.", "The remaining notes are on the crystal's structure and ground state.", "The crystal lies 15 meV per atom above another structure of this formula, one from the Materials Project in space group P2_12_12_1."]}, "run_times": {"this_property": ["r²SCAN+rVV10 single point with electric field gradients (28 atoms, 210 k-points): 5 s on 16 vCPUs (AMD EPYC).", "r²SCAN+rVV10 single point (28 atoms, 210 k-points): 11 s on 16 vCPUs (AMD EPYC).", "Together these used 4.3 vCPU-minutes."]}}